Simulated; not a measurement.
{"formula": "BaPdGaSn", "space_group": "R3m", "property": "relaxed structure and formation energy", "method": {"name": "r²SCAN", "program": "dft", "known_error": "On alloys and other crystals with few anions or none in our tests, it missed measured formation enthalpies by 0.05 eV per atom and volumes by 1.5% on average. Its competing phases and elements may have used any of our builds. Put on one zero, their energies agreed within 0.13 meV per atom in nine of ten, but about one magnetic run in fifty ended in another state."}, "notes": ["A learned potential took the relaxation's first steps, and DFT finished it. No distortion of lower symmetry was looked for, except any that an order of spins or orbitals brings, so the crystal may be unstable against one.", "The values with spin–orbit coupling rest on a further run, with no atom moved. All the others leave it out.", "The hull is built from a list of measured and predicted phases of these elements, in the same method. Most of those were relaxed by a learned potential and then loosely by DFT, which in a few left the potential's cell as it was.", "In our tests the cohesive energies of 22 transition metals missed by 0.4 eV per atom on average, and a compound carries its elements' errors in proportion.", "The states at the Fermi level are averaged over about 0.1 eV.", "Our list of phases has no other structure of this formula, so none was compared.", "r²SCAN puts grey tin, the reference for Sn, about 0.1 eV per atom too far below white tin, the metal (against the real difference in Mehl et al., arXiv:2010.07168). So a metal's formation energy can be about 0.1 eV too high for each Sn atom, as our fit to measured intermetallics also finds, with a wide scatter. That changes its energy above the hull only where elemental Sn is a competing phase."], "structure": {"cell": {"a": 4.458, "c": 18.761}, "sites": [["Ba", "3a", 0, 0, 0], ["Pd", "3a", 0, 0, 0.188], ["Ga", "3a", 0, 0, 0.5448], ["Sn", "3a", 0, 0, 0.799]], "relaxed_in": "r²SCAN", "before_relaxation": {"source": "a calculated one from the Alexandria database", "space_group": "R3m", "cell": {"a": 4.518, "c": 18.624}, "sites": [["Ba", "3a", 0, 0, 0], ["Pd", "3a", 0, 0, 0.1884], ["Ga", "3a", 0, 0, 0.5453], ["Sn", "3a", 0, 0, 0.7989]]}}, "values": {"formation_energy_eV_per_atom": -0.675, "energy_above_hull_meV_per_atom": 76, "cohesive_energy_eV_per_atom": 3.73, "band_gap_eV": 0.0, "states_at_fermi_level_per_eV_per_atom": 0.53, "unenhanced_sommerfeld_coefficient_mJ_per_K2_per_mol_of_atoms": 1.26, "density_g_per_cm3": 6.67, "volume_Å3_per_atom": 26.91, "magnetic_order": "none", "formation_energy_with_spin_orbit_eV_per_atom": -0.674, "band_gap_with_spin_orbit_eV": 0.0, "states_at_fermi_level_with_spin_orbit_per_eV_per_atom": 0.53, "dimensions_of_bonding": 3, "is_polar": true, "nearest_neighbours_Å": {"Pd–Ga": 2.61, "Pd–Sn": 2.78, "Ba–Ga": 3.44}, "neighbours": {"Ba": "3 Ga at 3.44 Å, 4 Pd (1 at 3.53 and 3 at 3.75 Å) and 4 Sn (3 at 3.58 and 1 at 3.77 Å)", "Pd": "3 Ga at 2.61 Å, 3 Sn at 2.78 Å and 4 Ba (1 at 3.53 and 3 at 3.75 Å)", "Ga": "3 Pd at 2.61 Å, 3 Sn at 2.97 Å and 3 Ba at 3.44 Å", "Sn": "3 Pd at 2.78 Å, 3 Ga at 2.97 Å and 4 Ba (3 at 3.58 and 1 at 3.77 Å)"}, "lowest_mixture_of_other_formulas": [{"formula": "BaSn", "space_group": "Cmcm", "share_of_atoms": 0.5, "formation_energy_eV_per_atom": -0.846, "structure_is_from": "the Materials Project"}, {"formula": "PdGa", "space_group": "P2_13", "share_of_atoms": 0.5, "formation_energy_eV_per_atom": -0.656, "structure_is_from": "the Materials Project"}], "energy_above_that_mixture_meV_per_atom": 76}, "notes_on_the_results": {"notes": ["The formation energy is relative to bcc Ba, fcc Pd (ferromagnetic in r²SCAN, unlike the real metal; the moments lower that metal by about 10 meV per Pd atom), α-Ga and grey Sn.", "No moments survive from a start with parallel spins."]}, "run_times": {"relaxation_and_ground_state": ["The learned potential PET-MAD, first guess at the structure, which DFT may not use (4 atoms): 11 s on 4 vCPUs (Intel Xeon).", "r²SCAN single point, 3 runs (4 atoms): from 8 s (108 k-points, spin-polarised) to 14 s (320 k-points, spin-polarised, light settings) on 4 vCPUs (AMD EPYC), summing to 31 s.", "r²SCAN relaxation (4 atoms, 392 k-points, 6 steps): 16 s on 4 vCPUs (AMD EPYC).", "r²SCAN relaxation (4 atoms, 2,646 k-points, 5 steps): 21 s on 16 vCPUs (AMD EPYC).", "r²SCAN single point with band energies (4 atoms, 500 k-points, bands at 213 k-points): 13 s on 4 vCPUs (AMD EPYC).", "r²SCAN single point with density of states (4 atoms, 1,323 k-points): 30 s on 4 vCPUs (AMD EPYC).", "r²SCAN+SOC single point with density of states (4 atoms, 1,323 k-points): 22 s on 16 vCPUs (AMD EPYC).", "Together these used 18 vCPU-minutes."]}}